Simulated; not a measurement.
{"formula": "Sr2Pd3Zn5", "space_group": "Ibam", "property": "plasma frequency and Fermi velocity", "method": {"name": "r²SCAN", "program": "The DFT code and BoltzTraP2 26.3.1", "known_error": "In our tests on 28 metals, its plasma frequencies missed the measured ones by 13% in the median and were mostly too high, most of all in the magnets Fe and FeSn, at 1.7 and 2.6 times the measured."}, "notes": ["BoltzTraP2 interpolated the bands from 1718 irreducible k-points. The sums over the Fermi surface are at 300 K, without spin–orbit coupling. The plasma frequency is Drude's, unscreened. All electrons are taken to have one mean free path λ, which isn't calculated. Correlations that make electrons heavier are left out."], "values": {"plasma_frequency_eV": 4.25, "rms_fermi_velocity_1e5_m_per_s": 5.89, "resistivity_times_mean_free_path_1e-16_ohm_m2": 17.4, "lowest_plasma_frequency_eV": 3.75, "highest_plasma_frequency_eV": 4.64, "resistivity_times_mean_free_path_along_best_axis_1e-16_ohm_m2": 15.1, "resistivity_times_mean_free_path_along_worst_axis_1e-16_ohm_m2": 21.7}, "structure": {"cell": {"a": 10.259, "b": 12.398, "c": 6.25}, "sites": [["Sr", "8j", 0.2436, 0.124, 0], ["Pd", "4a", 0, 0, 0.25], ["Pd", "8j", 0.129, 0.3772, 0], ["Zn", "4b", 0.5, 0, 0.25], ["Zn", "8g", 0, 0.2545, 0.25], ["Zn", "8j", 0.124, 0.875, 0]], "relaxed_in": "r²SCAN", "starting_structure": "a calculated one from the Alexandria database"}, "ground_state": {"method": "r²SCAN", "program": "dft", "energy_above_hull_meV_per_atom": 39, "magnetic_order": "none"}, "notes_on_the_results": {"notes": ["The plasma frequency is 4.64 eV along b, 4.32 along c and 3.75 along a, with a root mean square of 4.25. On their own k-mesh, these sums have 0.40 states per eV and atom at the Fermi level.", "The resistivity times λ is 15.1 × 10⁻¹⁶ Ω m² along b, 16.6 along c and 21.7 along a, with a harmonic mean of 17.4."]}, "run_times": {"this_property": ["r²SCAN single point with band energies, 10 runs (20 atoms, 144 k-points): from 21 s (bands at 51 k-points) to 2.4 min (bands at 698 k-points) on 16 vCPUs, summing to 14 min.", "BoltzTraP2, band interpolation and Boltzmann transport, 5 runs (20 atoms, 8 bands): from 3 s (51 irreducible k-points) to 18 s (1,718 irreducible k-points) on 4 vCPUs (AMD EPYC), summing to 35 s.", "Together these used 3.9 vCPU-hours."]}}